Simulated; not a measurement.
{"formula": "CdZn2(BO3)2", "space_group": "P1", "property": "spin–orbit splittings at the band edges", "method": {"name": "r²SCAN with spin–orbit coupling", "program": "dft", "known_error": "In our tests on 11 semiconductors with no atom heavier than tellurium, r²SCAN's split-off energies were typically 5% under the measured ones (in Carrier and Wei, arXiv:cond-mat/0403409), while its gaps are usually too narrow, and its spin splittings have had only one test against measurement (Sakano et al., arXiv:1205.3005)."}, "notes": ["The bands, and so the gap, were made self-consistent with spin–orbit coupling, with no atom moved.", "The remaining notes are on the crystal's structure and ground state.", "The gap in r²SCAN is typically 20 to 30% too narrow, by our tests."], "caution": "The crystal's structure or ground state is in some doubt; see the notes after the results.", "values": {"r²SCAN_gap_without_the_coupling_eV": 2.82, "r²SCAN_gap_with_the_coupling_eV": 2.82, "valence_top_at": "Γ", "conduction_bottom_at": "Γ", "valence_spin_splitting_meV": 0, "valence_spin_splitting_coefficient_α_eV_Å": "under 0.05", "conduction_spin_splitting_meV": 0, "conduction_spin_splitting_coefficient_α_eV_Å": "under 0.05"}, "structure": {"cell": {"a": 6.121, "b": 6.2, "c": 6.626, "alpha": 80.09, "beta": 81.93, "gamma": 84.8}, "sites": [["Cd", "1a", 0, 0, 0], ["Cd", "1a", 0.2965, 0.3002, 0.2889], ["Zn", "1a", 0.1722, 0.4855, 0.7982], ["Zn", "1a", 0.4791, 0.7947, 0.2081], ["Zn", "1a", 0.6784, 0.5868, 0.7007], ["Zn", "1a", 0.835, 0.094, 0.5127], ["B", "1a", 0.0334, 0.6751, 0.4], ["B", "1a", 0.299, 0.9043, 0.6152], ["B", "1a", 0.5348, 0.1624, 0.8749], ["B", "1a", 0.793, 0.4227, 0.1317], ["O", "1a", 0.0993, 0.0115, 0.6711], ["O", "1a", 0.1122, 0.4877, 0.5173], ["O", "1a", 0.1522, 0.7451, 0.2109], ["O", "1a", 0.326, 0.239, 0.9546], ["O", "1a", 0.3772, 0.7237, 0.7473], ["O", "1a", 0.4189, 0.9751, 0.4283], ["O", "1a", 0.5963, 0.4953, 0.2298], ["O", "1a", 0.6395, 0.9865, 0.985], ["O", "1a", 0.6355, 0.2682, 0.6891], ["O", "1a", 0.8371, 0.7804, 0.4712], ["O", "1a", 0.8674, 0.5161, 0.9315], ["O", "1a", 0.9185, 0.2475, 0.2294]], "relaxed_in": "r²SCAN", "starting_structure": "a calculated one from the Materials Project"}, "ground_state": {"method": "r²SCAN", "program": "dft", "energy_above_hull_meV_per_atom": 32, "magnetic_order": "none"}, "notes_on_the_results": {"notes": ["Without the coupling, neither edge is a threefold level that lies clear of the other bands, so no split-off energy is given.", "Spins at the valence edge: the band's two branches lie within 1 meV of each other. Near Γ they have no splitting that is linear in k, or one with a coefficient under 0.05 eV Å. The fit gives about 0.018, which is too small to be resolved here.", "Spins at the conduction edge: the band's two branches lie within 1 meV of each other. Near Γ they have no splitting that is linear in k, or one with a coefficient under 0.05 eV Å.", "The remaining notes are on the crystal's structure and ground state.", "The crystal's relaxation moved far from the starting structure."]}, "run_times": {"this_property": ["r²SCAN+SOC single point with band energies (22 atoms, 48 k-points, with a search for the band edges over many further k-points): 71 s on 16 vCPUs (Intel Xeon)."]}}